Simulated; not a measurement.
{"formula": "Ge", "space_group": "P6_3/mmc", "property": "point defect", "of": {"defect": "Sb on Ge's site"}, "method": {"name": "r²SCAN supercell at one k-point, searched from several starting structures in PBEsol, corrected for its size, and set against HSE06's band edges", "program": "VASP 6.6.1, with our DFT code for the band edges and the permittivity, and pydefect 0.10.1 for the correction", "known_error": "Twenty donors' levels were 0.15 eV from measured ones on average, but the seven deeper than 0.1 eV were 0.4 off and the worst 1.4; formation energies were 0.5 eV off for Schottky and Frenkel pairs, nearly all in halides, and a like calculation of neutral oxygen vacancies was 0.8 eV off; those tests had no host whose gap r²SCAN closes."}, "caution": "Some of these results are doubtful; see the notes after them.", "structure": {"cell": {"a": 3.996, "c": 6.603}, "sites": [["Ge", "4f", "1/3", "2/3", 0.063]], "relaxed_in": "r²SCAN", "starting_structure": "a calculated one from the Materials Project"}, "values": {"host_band_gap_eV": 0.39, "stable_charges": [1, 0], "further_charges_may_be_stable": true, "transition_levels": [{"charges": "+1/0", "above_valence_band_eV": 0.38, "below_conduction_band_eV": 0.01, "kind": "shallow donor"}], "formation_energy_with_fermi_level_at_valence_band_top_eV": {"+1": 0.6, "0": 0.98, "-1": 2.1}, "formation_energy_with_fermi_level_in_mid_gap_eV": 0.8, "growth_for_these_energies": {"favours_the_defect": "most", "chemical_potentials_from_elements_at_0_K_eV": {"Sb": 0.0, "Ge": 0.0}, "in_equilibrium_with": ["the phases into which the crystal would decompose, in its place", "elemental Sb"]}}, "measured": ["Measured on Ge (Fd-3m): defect level below the conduction band 9.6 meV (for Sb, donor, approximate).", "Measured on Ge (Fd-3m): defect level below the conduction band 9.6 meV (for Sb, donor ground state).", "Measured on Ge (Fd-3m): defect level below the conduction band 0.0096 eV (for Sb, donor ground state).", "Measured on Ge (diamond, Fd-3m): defect level below the conduction band 0.0096 eV (for Sb, donor).", "Measured on Ge (phase not stated): defect level below the conduction band 9.6 meV (for Sb, 9 K, donor, optical absorption).", "Measured on Ge (diamond, Fd-3m): defect level below the conduction band 0.01 eV (for Sb, shallow donor)."], "ground_state": {"method": "r²SCAN", "program": "our DFT code", "energy_above_hull_meV_per_atom": 16, "magnetic_order": "none"}, "notes_on_the_results": {"notes": ["Charges from +1 to −1 were calculated, in a supercell of 48 atoms whose images lie 10.4 Å apart. There, at one mean-value k-point, away from Γ, VASP relaxed ten defect structures with PBEsol, and then, with r²SCAN, the best at each charge that the defect held. A relaxation stops, often at its first step in the second functional, once it is predicted to gain under 4 meV more in the first or 8 meV in the second, and that gain is counted. One that runs out of steps may have up to 50 meV left. The size correction (after Kumagai and Oba) uses a static permittivity of 13.9 to 15.6 by axis, from our DFT code's perturbation theory with r²SCAN. That functional gives this crystal a direct gap of only 0.10 eV, so the permittivity is a rough one, from a coarse k-mesh that avoids the points of high symmetry.", "Aligned by the mean electrostatic potential, HSE06's valence-band top lies 0.11 eV below r²SCAN's, and its conduction-band bottom 0.17 eV above r²SCAN's, whose gap is 0.11 eV with the supercell's settings. Unless it is said below, a deep level stays put while those edges move, so its depth changes by that edge's shift.", "The level (+1/0) is shallow: no deeper state of its electron was found by a search that began in PBEsol, and a hydrogen-like model with a calculated band mass of 0.12 free-electron masses binds it by under 0.01 eV. No negative state was found to be stable in the gap (though the crossing (+1/−1) lies only 0.36 eV inside the conduction band).", "At a charge of +1, it has 4 Ge at 2.63 Å, where Ge had 4 Ge at 2.46 Å.", "At a charge of −1 it or the atoms near it can rearrange, but the best such structure that was found misses being stable by 0.73 eV where it comes nearest: it has 3 Ge at 2.64 Å, where Ge had 4 Ge at 2.46 Å, and lies 0.3 Å off the site, and one Ge atom has moved 1.4 Å away from the defect's site.", "These energies put the crystal 16 meV per atom above its competing phases of other formulas, which is within the functional's error, so it is taken as level with them, which narrows the chemical potentials' range or fixes them.", "A DX centre isn't ruled out, since the search has missed that deep state of charge −1 in other such donors. With so narrow a gap in r²SCAN the bands are far from parabolic, so the band mass is rough, and so is a shallow level's depth. Only the nearest neighbours are listed, so longer bonds may be left out.", "The remaining notes are on the crystal's structure and ground state.", "Another structure of this formula, a measured one (COD 9011999) in space group Fd-3m, lies 15 meV per atom below the crystal.", "In r²SCAN, a gap as narrow as this crystal's is often half the real one, or less."]}, "run_times": {"this_property": ["Our DFT code, r²SCAN single point, 2 runs (4 atoms): 5 s (144 k-points) and 12 s (2,890 k-points) on 4 vCPUs (AMD EPYC).", "Our DFT code, HSE06 single point with band energies, 3 runs (4 atoms, 196 k-points): from 17 s (bands at 1 k-point) to 19 s (bands at 3 k-points) on 16 vCPUs (AMD EPYC), summing to 55 s.", "Our DFT code, r²SCAN single point with band energies (4 atoms, 320 k-points, bands at 4 k-points): 4 s on 4 vCPUs (AMD EPYC).", "Our DFT code, r²SCAN DFPT permittivity and Born charges with their ground state (4 atoms, 144 k-points): 2.2 min on 4 vCPUs (AMD EPYC).", "Our DFT code, r²SCAN DFPT Γ-point phonons with their ground state (4 atoms, 144 k-points): 3.0 min on 4 vCPUs (AMD EPYC).", "pydefect, finite-size charge corrections, 9 runs: 2 s each on 4 vCPUs (AMD EPYC), summing to 18 s.", "Its runs, timed or not, include those on the perfect crystal, and any on an element, but not those behind its hull of competing phases."]}}